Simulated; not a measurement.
{"formula": "LaY2Mg5", "space_group": "I4/mmm", "property": "magnetic moments under pressure", "method": {"name": "r²SCAN, from cells of slightly less and more volume with the shape and atoms relaxed, at 0 K", "program": "dft", "known_error": "In our tests of r²SCAN on three strongly magnetic metals, the net moment's fall with pressure was within 12% of the measured one in two of them, but three times too small in YFe₂, and in 29 crystals whose d ln m/d ln V was 1 or more, another meta-GGA found no magnetic order in half, and typically differed by a factor of two in the rest."}, "caution": "The crystal's structure or ground state is in some doubt; see the notes after the results.", "values": {"log_moment_slope_with_log_volume": 2.19, "hydrostatic_bulk_modulus_GPa": 40.0}, "structure": {"cell": {"a": 5.351, "c": 15.197}, "sites": [["La", "2a", 0, 0, 0], ["Y", "4e", 0, 0, 0.2604], ["Mg", "2b", 0, 0, 0.5], ["Mg", "8g", 0, 0.5, 0.1239]], "relaxed_in": "r²SCAN", "starting_structure": "a calculated one from the Alexandria database"}, "ground_state": {"method": "r²SCAN", "program": "dft", "energy_above_hull_meV_per_atom": 18, "magnetic_order": "ferromagnetic", "kind_of_order_is_decided_in_this_method": false}, "notes_on_the_results": {"notes": ["With 2% less and more volume (steps of 0.02 in ln V), and the shape and atoms relaxed, in the same magnetic order, the pressure changes by +0.83 and −0.77 GPa, which is a bulk modulus of 40.0 GPa. Each 1% of volume changes a by 0.35% and c by 0.29%.", "The integral of the spin density's size, which is 0.11 μB per atom, changes by −4.33% when squeezed and by +4.43% when stretched, so d ln m/d ln V is 2.19. The net moment changes by −0.012 and +0.011 μB per formula unit.", "The remaining notes are on the crystal's structure and ground state.", "The magnetic order is undecided, since a rougher run with opposed spins, which are slight within the atomic spheres, ended near or below parallel spins and wasn't followed up. DFT often gives a metal weak moments that the real one lacks, so this one's may not be real."]}, "run_times": {"this_property": ["r²SCAN relaxation in a fixed cell, 5 runs (8 atoms, 392 k-points, spin-polarised): from 12 s (1 step) to 22 s (2 steps) on 16 vCPUs (AMD EPYC), summing to 85 s."]}}